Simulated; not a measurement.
{"formula": "SnS", "space_group": "Cmcm", "property": "lattice thermal conductivity", "of": {"temperature_K": 300}, "method": {"name": "harmonic phonons by finite displacements in r²SCAN+rVV10", "program": "Our DFT code for the forces and phonopy 4.13 for the interpolation, with our own scripts for the force constants and sums", "known_error": "In our tests of r²SCAN, 11 of 136 crystals with a measured structure had an imaginary mode, and in 7 crystals whose lowest mode was at 20i to 73i cm⁻¹, VASP's lay within 9 cm⁻¹ of it."}, "notes": ["The values leave out spin–orbit coupling."], "caution": "Some of these results are doubtful; see the notes after them.", "structure": {"cell": {"a": 3.718, "b": 11.409, "c": 5.657}, "sites": [["Sn", "4c", 0, 0.1469, 0.25], ["S", "4c", 0, 0.8034, 0.25]], "relaxed_in": "r²SCAN+rVV10", "starting_structure": "a calculated one from the Materials Project"}, "values": {"conductivity_W_per_m_K": null}, "ground_state": {"method": "r²SCAN+rVV10", "program": "our DFT code", "energy_above_hull_meV_per_atom": 112, "magnetic_order": "none"}, "notes_on_the_results": {"notes": ["No conductivity was calculated, since the Boltzmann equation needs every phonon to be real.", "There are imaginary modes at 5 of the 12 wavevectors that were calculated. The lowest calculated mode is 50i cm⁻¹ at Γ. It has 79% of its kinetic energy on S and 21% on Sn, and moves the atoms mostly along c. S moves furthest. So the crystal would distort at 0 K, unless zero-point motion prevents it. Heat can make such a structure stable, which harmonic phonons can't show.", "The remaining notes are on the crystal's structure and ground state.", "The crystal lies 112 meV per atom above another structure of this formula, a measured one (COD 8104281) in space group Pnma.", "At its size, the gap in r²SCAN+rVV10 is typically 20 to 40% too narrow, by our tests, and can be under half the real one."]}, "run_times": {"this_property": ["Our DFT code, r²SCAN+rVV10 single point (4 atoms, 480 k-points): 13 s on 4 vCPUs (AMD EPYC).", "Our DFT code, r²SCAN+rVV10 single point, 42 runs: from 7 s (4 atoms, 480 k-points) to 31 s (16 atoms, 120 k-points) on 16 vCPUs (AMD EPYC), summing to 12 min.", "Our DFT code, r²SCAN DFPT permittivity and Born charges with their ground state (4 atoms, 192 k-points, further k-points of its own for the field's response): 78 s on 4 vCPUs (Intel Xeon).", "phonopy, phonon spectrum and thermal properties from given force constants (4 atoms): 2 s on 4 vCPUs (AMD EPYC).", "phonopy, phonon density of states from given force constants (4 atoms): 2 s on 4 vCPUs (AMD EPYC).", "Together these used 3.4 vCPU-hours."]}}